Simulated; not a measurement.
{"formula": "TiNiAs", "space_group": "P-62m", "property": "a calculation that gave no result", "of": {"calculation": "magnetocrystalline anisotropy", "settings": {"functional": "r2SCAN", "self-consistent": false}}, "method": {"name": "magnetocrystalline anisotropy, for the crystal as relaxed in r²SCAN", "program": "dft"}, "notes": ["The remaining notes are on the crystal's structure and ground state.", "r²SCAN can give a metal moments that are too large, or that the real one lacks, and can choose the wrong order."], "caution": "The crystal's structure or ground state is in some doubt; see the notes after the results.", "structure": {"cell": {"a": 6.173, "c": 3.737}, "sites": [["Ti", "3f", 0.417, 0, 0], ["Ni", "3g", 0.7494, 0, 0.5], ["As", "1a", 0, 0, 0], ["As", "2d", "1/3", "2/3", 0.5]], "relaxed_in": "r²SCAN", "starting_structure": "a calculated one from the Open Quantum Materials Database"}, "ground_state": {"method": "r²SCAN", "program": "dft", "energy_above_hull_meV_per_atom": 22, "magnetic_order": "antiferromagnetic"}, "notes_on_the_results": {"notes": ["The anisotropy is not settled, since the spins' response to spin–orbit coupling could not be solved.", "The remaining notes are on the crystal's structure and ground state.", "The crystal lies 22 meV per atom above another structure of this formula, one from the Materials Project in space group Pnma.", "The ground state's bands, in r²SCAN, touch or overlap only slightly, and that functional can close a real gap."]}, "run_times": {"this_calculation": ["r²SCAN single point with force-theorem magnetic anisotropy, stopped by an error (18 atoms, 180 k-points, spin-polarised): 58 s on 16 vCPUs (Intel Xeon)."]}}